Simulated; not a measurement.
{"formula": "C13H16O2", "space_group": "P-1", "property": "Bader charges", "method": {"name": "r²SCAN+rVV10, with Bader's analysis of the density", "program": "our DFT code", "known_error": "In our tests on over 100 crystals, our DFT code's and VASP's mean charges of an element differed by 0.01 e in the median, and by about 0.3 e at most, in perchlorates, where our DFT code's match a calculation with all the electrons."}, "notes": ["Sites are numbered by element in the order of the structure's list, and are given only where an element's atoms differ by 0.05 e or more.", "A Bader charge is not an oxidation state: in a salt it's usually smaller, and in an alloy it also counts how the atoms share the space.", "Our own script averages the atoms' charges, and gives any maximum of the density on a bond between two like atoms of a non-metal or metalloid to those atoms.", "The remaining notes are on the crystal's structure and ground state.", "In a crystal of molecules, the gap in r²SCAN+rVV10 was typically 35 to 45% narrower than by G₀W₀ in our tests."], "structure": {"cell": {"a": 5.766, "b": 7.526, "c": 11.662, "alpha": 79.23, "beta": 81.88, "gamma": 89.39}, "sites": [["C", "2i", 0.0688, 0.2187, 0.3437], ["C", "2i", 0.0651, 0.8042, 0.8333], ["C", "2i", 0.0862, 0.1192, 0.259], ["C", "2i", 0.0837, 0.7282, 0.0296], ["C", "2i", 0.1037, 0.6378, 0.6803], ["C", "2i", 0.187, 0.6498, 0.7803], ["C", "2i", 0.2198, 0.4955, 0.6199], ["C", "2i", 0.2255, 0.1545, 0.4339], ["C", "2i", 0.2449, 0.963, 0.2769], ["C", "2i", 0.2824, 0.8632, 0.9701], ["C", "2i", 0.3511, 0.9912, 0.3881], ["C", "2i", 0.3806, 0.522, 0.8063], ["C", "2i", 0.3862, 0.406, 0.7079], ["H", "2i", -0.012, 0.7664, 0.1086], ["H", "2i", 0.0952, 0.3978, 0.6031], ["H", "2i", 0.1287, 0.1148, 0.5229], ["H", "2i", 0.1457, 0.5896, 0.0502], ["H", "2i", 0.1478, 0.834, 0.2916], ["H", "2i", 0.29, 0.9778, 0.0143], ["H", "2i", 0.316, 0.5544, 0.5332], ["H", "2i", 0.3308, 0.8698, 0.4567], ["H", "2i", 0.3507, 0.2601, 0.4393], ["H", "2i", 0.3269, 0.2677, 0.7465], ["H", "2i", 0.3507, 0.4382, 0.8947], ["H", "2i", 0.3822, 0.9606, 0.2025], ["H", "2i", 0.453, 0.7977, 0.962], ["H", "2i", 0.4356, 0.6031, 0.3366], ["H", "2i", 0.453, 0.4046, 0.1999], ["H", "2i", 0.4613, 0.9804, 0.6359], ["O", "2i", 0.075, 0.2578, 0.0559], ["O", "2i", 0.2197, 0.9336, 0.8556]], "relaxed_in": "r²SCAN+rVV10", "starting_structure": "a measured one from the Crystallography Open Database"}, "values": {"mean_charges_e": {"C": 0.14, "H": 0.02, "O": -1.09}, "charges_of_unlike_sites_e": {"C1": -0.06, "C2": 1.03, "C3": -0.04, "C4": 0.45, "C5": -0.06, "C6": -0.07, "C7": 0.02, "C8": 0.02, "C9": 0.03, "C10": 0.44, "C11": 0.01, "C12": 0.01, "C13": 0.01, "H1": 0.06, "H2": 0.01, "H3": 0.02, "H4": 0.05, "H5": 0.0, "H6": 0.06, "H7": 0.0, "H8": 0.0, "H9": 0.01, "H10": 0.03, "H11": 0.03, "H12": 0.03, "H13": 0.04, "H14": 0.0, "H15": 0.03, "H16": 0.03}, "mean_basin_volumes_Å3": {"C": 8.7, "H": 6.5, "O": 13.4}}, "ground_state": {"method": "r²SCAN+rVV10", "program": "our DFT code", "energy_above_hull_meV_per_atom": 210, "magnetic_order": "none"}, "notes_on_the_results": {"notes": ["The remaining notes are on the crystal's structure and ground state.", "Its volume ends 5% smaller than in the measured structure from which it began. The calculation leaves out thermal and zero-point expansion."]}, "run_times": {"this_property": ["Our DFT code, r²SCAN+rVV10 single point with Bader charges (62 atoms, 90 k-points): 38 s on 16 vCPUs (AMD EPYC)."]}}